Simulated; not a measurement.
{"formula": "Mg4AuSn2", "space_group": "Cmmm", "property": "Mössbauer parameters", "of": {"nucleus": "119Sn"}, "method": {"name": "r²SCAN", "program": "dft", "known_error": "In our tests its isomer shifts missed 27 measured ones by 0.12 mm/s on average, and its splittings were typically a quarter off, and too large for tin(II)."}, "notes": ["The parameters are for atoms at rest. Velocities are for the γ ray of 23.87 keV. The splitting has the sign of eQVzz, for the excited level's tabulated quadrupole moment Q of −132 mb (Stone, IAEA, INDC(NDS)-0833, 2021).", "The isomer shift is against CaSnO₃ or SnO₂, from the density at the nucleus by a straight line that is fitted to the measured shifts of 27 sites. How well it ranks similar crystals hasn't been tested.", "Spin–orbit coupling is left out, which can move the gradients at and beside Au and Sn. In our tests it moved some heavy elements' by next to nothing, and Bi's in Bi₂Se₃ by over half.", "Where the asymmetry is near 1, the signs and Vzz's axis say little."], "values": {"sites": {"Sn": {"isomer_shift_mm_per_s": 2.32, "quadrupole_splitting_mm_per_s": 1.36, "Vzz_1e21_V_per_m2": -14.4, "asymmetry": 0.93, "Vzz_axis": "along a"}}}, "structure": {"cell": {"a": 8.168, "b": 8.445, "c": 4.579}, "sites": [["Mg", "4e", 0.25, 0.25, 0], ["Mg", "4h", 0.1918, 0, 0.5], ["Au", "2a", 0, 0, 0], ["Sn", "4j", 0, 0.3145, 0.5]], "relaxed_in": "r²SCAN", "starting_structure": "a calculated one from the Alexandria database"}, "ground_state": {"method": "r²SCAN", "program": "dft", "energy_above_hull_meV_per_atom": 142, "magnetic_order": "none"}, "notes_on_the_results": {"notes": ["By Löwdin's projections, Sn's valence shell holds 1.79 s and 3.69 p electrons, of which the p orbital along the axis of Vzz holds 1.39 electrons, and the two across it 1.15 each on average. These counts move charge from anions to cations, so they compare only between sites with like neighbours, and to about 0.03 electron. In our tests such counts followed large changes of a gradient, but not always those of about 10%. In a few test crystals an s electron was worth about +3.6 mm/s of shift, and a p electron −0.4."]}, "run_times": {"this_property": ["r²SCAN single point with electric field gradients, 2 runs (7 atoms): 7 s (1,152 k-points) and 15 s (2,400 k-points) on 16 vCPUs (AMD EPYC).", "r²SCAN single point (7 atoms, 600 k-points): 41 s on 4 vCPUs (Intel Xeon).", "Together these used 8.6 vCPU-minutes."]}}